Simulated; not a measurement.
{"material": "amorphous C₇₀Si₂₄H₆ at 2.014 g/cm³", "nominal_atomic_percent": {"C": 70.0, "H": 6.0, "Si": 24.0}, "how_its_cells_were_made": "Learned potentials (NEPs) cooled 6 melts of about 103 atoms (starting temperature 3600 to 4000 K) at 34 to 500 K/ps, at the stated density. Of several coolings of each, the amorphous one of lowest energy was annealed by the learned potential PET-MAD. The amorphous ones were 3 from NEP89. VASP, in r²SCAN+rVV10 without spin, then relaxed each glass's atoms at 0 K. Springs hindered gas molecules from forming while it was hot. The density is an input. So fast a quench leaves far more dangling bonds than a real film has, and the composition may really crystallise or unmix.", "cell": "Number 1 of 3. One cell's values scatter about the glass's.", "atoms_in_the_cell": {"C": 73, "H": 6, "Si": 25}, "structure": {"method": "A learned potential's quench, last relaxed in r²SCAN+rVV10 by our DFT code.", "cubic_cell_side_angstrom": 10.933, "positions_angstrom": {"C": [[10.12, 3.31, 1.75], [0.41, 8.44, 4.48], [6.47, 3.32, 1.87], [10.34, 4.77, 10.56], [3.68, 10.76, 6.11], [2.7, 1.04, 3.62], [8.78, 5.04, 4.83], [9.88, 1.66, 3.56], [7.2, 4.22, 10.09], [4.33, 10.23, 7.3], [8.41, 0.58, 7.87], [6.26, 0.06, 3.54], [4.46, 0.07, 4.97], [0.94, 7.36, 5.29], [7.44, 6.91, 8.99], [8.65, 1.0, 6.54], [9.31, 2.58, 4.52], [8.84, 2.34, 5.9], [2.68, 4.56, 5.94], [2.4, 4.74, 7.2], [9.22, 3.93, 4.01], [0.87, 7.47, 6.7], [7.89, 7.25, 6.61], [8.49, 4.8, 6.17], [9.94, 10.47, 4.86], [7.17, 10.27, 2.8], [0.83, 1.86, 7.63], [9.01, 5.45, 2.15], [0.13, 10.73, 2.68], [10.3, 3.59, 0.33], [0.58, 2.63, 8.72], [1.93, 0.88, 4.8], [7.86, 8.74, 4.64], [7.73, 5.72, 8.31], [10.36, 2.03, 2.28], [7.8, 9.84, 5.61], [7.48, 8.09, 8.03], [4.62, 10.18, 9.76], [9.52, 4.22, 2.65], [8.52, 6.48, 2.92], [2.32, 10.49, 8.82], [6.29, 9.05, 8.26], [7.59, 4.44, 8.77], [4.03, 0.69, 3.77], [5.67, 9.75, 7.16], [2.35, 0.26, 5.98], [6.99, 5.39, 10.87], [10.26, 0.27, 3.73], [4.24, 10.93, 0.06], [8.08, 5.91, 6.97], [7.61, 9.02, 3.32], [5.88, 6.4, 2.51], [8.77, 10.78, 5.66], [10.57, 9.31, 5.25], [5.86, 9.43, 9.58], [4.57, 6.21, 2.76], [7.79, 3.27, 7.94], [7.05, 2.84, 10.43], [0.24, 0.91, 1.67], [8.49, 6.35, 4.35], [8.46, 3.46, 6.65], [6.4, 10.03, 5.95], [7.1, 6.72, 10.34], [7.06, 7.87, 0.3], [6.64, 9.1, 10.82], [2.83, 4.69, 4.66], [8.06, 7.44, 5.21], [6.43, 2.52, 0.72], [5.79, 10.64, 4.87], [5.22, 0.96, 2.92], [10.93, 0.58, 0.12], [2.95, 0.21, 0.56], [3.7, 10.27, 8.63]], "H": [[1.39, 2.34, 6.82], [0.93, 1.29, 4.81], [6.47, 2.76, 4.65], [9.12, 5.62, 1.09], [6.79, 2.83, 7.71], [10.21, 4.7, 9.48]], "Si": [[5.65, 2.79, 3.4], [2.97, 7.28, 2.64], [1.38, 5.57, 2.0], [7.36, 10.5, 0.92], [1.24, 0.03, 7.42], [0.32, 6.31, 0.15], [1.54, 10.44, 10.51], [1.79, 6.37, 7.8], [2.66, 3.7, 1.38], [0.86, 9.0, 2.74], [0.14, 8.59, 0.52], [3.97, 4.4, 3.23], [2.17, 1.4, 1.84], [1.69, 6.08, 4.19], [8.91, 9.71, 8.42], [9.49, 10.21, 10.8], [5.55, 0.92, 1.03], [10.41, 2.12, 10.12], [1.84, 4.0, 8.8], [7.27, 7.63, 2.18], [3.67, 4.21, 10.22], [6.81, 5.04, 1.69], [10.8, 9.03, 7.07], [2.33, 6.21, 9.97], [8.21, 1.92, 9.19]]}}, "density": {"method": "It's an input.", "g_per_cm3": 2.01}, "pressure": {"method": "The static pressure at that density, in r²SCAN+rVV10 by our DFT code.", "known_error": "It was within 1.5 GPa of VASP's in 19 films. It depends on the quench, and isn't a prediction of a deposited film's stress.", "gpa": -0.4}, "thermal_conductivity": {"method": "Calculated by the harmonic theory of Allen and Feldman, in r²SCAN+rVV10 without spin, by our plane-wave PAW DFT code. That relaxed the cell's atoms again at its volume, to 0.003 eV/Å, and found its force constants by perturbation theory, at 500 eV and the k-point (¼, ¼, ¼). They were interpolated to 4×4×4 wavevectors. The long-ranged forces of the Born charges are left out in this cell, where the filled and empty levels at that k-point, which may be a defect's, lie within 0.5 eV, and the levels there are smeared by 0.05 eV. A mode's diffusivity sums its couplings to the others by the heat flux, and we gave that sum's delta function a Gaussian's standard deviation of 2 meV, which is four spacings of the lower half of the modes. The modes have Bose–Einstein statistics, and the structure is frozen at every temperature. Anharmonicity, the long free paths of sound waves, any electrons' heat and a film's interfaces are left out.", "known_error": "It failed its check, and can read far too low. For 17 films of silicon nitride, silicon and carbon at room temperature, it gave a median 0.7 of the measured value, and 0.4 to 1.0 for eight in ten. It told them apart no better than one constant does. Hydrogenated silicon came out at a third of the measured value, and a bulk diamond-like carbon at under a tenth. Three carbon films read 0.8 to 1.5 at room temperature, and 0.4 to 0.9 at 100 K.", "at_300_k_w_per_m_k": 0.971, "along_x_y_and_z_at_300_k_w_per_m_k": [0.573, 1.04, 1.3], "by_temperature_w_per_m_k": {"100 K": 0.39, "150 K": 0.604, "200 K": 0.765, "250 K": 0.883, "300 K": 0.971, "400 K": 1.09, "500 K": 1.16, "600 K": 1.21}}, "notes_on_the_results": {"remarks": ["3 of the 6 melts ended with crystallites or stacked layers, and are left out.", "The cells that count have small voids, as 2% of their volume lies over 2.5 Å from any atom."]}, "run_times": ["r²SCAN+rVV10 relaxation, perturbation theory and Allen–Feldman sums in our DFT code (104 atoms): 577 s on 16 vCPUs (AMD EPYC)."]}